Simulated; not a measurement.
{"film": "RhAl", "face": "RhAl(110)", "precursor": "RhF6", "co_reactants": ["Al(CH3)2Cl", "H2"], "about": "A calculated cycle of thermal atomic layer deposition (ALD), in growth on one face of the film itself, so it says nothing of nucleation on another material. Its values are calculated, and use a measurement only where they say so. The precursor and the process may never have been tried, and volatility wasn't calculated. * marks an adsorbed species, (g) a gas and (s) a solid. Formulas show which atoms are joined, and no multiple bonds.", "caveat": "In rev-vdW-DF2's tests of this slab with Cl, CO and an adatom, a finer k-mesh than the energies' moved an energy of adsorption by up to 0.04 eV (2.3%), a wider cell (where the site was the same) by 0.009 eV (0.5%), and more held layers by 0.06 eV (3.7%), where the percentages are of those energies' mean size.", "series": ["Thermal ALD on RhAl(110) with Al(CH3)2Cl and then H2, in which the metal's precursor changes", "Thermal ALD on RhAl(110) from RhF6, in which the co-reactant changes", "Thermal ALD from RhF6 and Al(CH3)2Cl and then H2, in which the film or its face changes"], "conditions": "RhF6 at 10 Pa for 2 s, then Al(CH3)2Cl at 100 Pa for 10 s, then H2 at 100 Pa for 10 s, each followed by 5 s in vacuum. Single Al(CH3)2Cl units are in equilibrium with larger molecules, which are taken to land as such units with no barrier.", "method": {"slab": "The slab was cut from the crystal at rev-vdW-DF2's lattice (a = 2.990 Å), and is 6.4 Å thick, with its lowest 50% of atoms held and Al and Rh outermost. In rev-vdW-DF2 it had the lowest surface energy of 8 endings of 5 low-index faces that aren't polar, each in its smallest cell, at chemical potentials midway between those of the film's equilibria with its two neighbouring solids.", "dft": "Plane-wave PAW DFT in our DFT code. Each adsorbed fragment and each step was calculated alone on a slab about 11 to 14 Å wide. Learned potentials proposed poses and paths, and rev-vdW-DF2 gave the structures and the adsorbates' harmonic vibrations. r²SCAN+rVV10, optB88-vdW and RPBE are single points on those. optB88-vdW is close kin to rev-vdW-DF2, so their agreement shows little. RPBE has no dispersion, and can leave a molecule unbound on those structures, which acts as a false barrier to its landing, so its kinetics means little for bulky precursors.", "network": "The steps were listed by rule: the loss of each ligand, the scissions of small fragments, chosen transfers of H and of ligands, and the ways to volatile products. A step outside that list may be faster. A metal complex or silane that any of our cycles doses is taken only in the pose in which it lands, even where a step makes it on the face. Some have a form that is lower by 0.2 to about 2 eV, so such a step can be far too slow. No step here joins C* to C2*, which can matter. The co-reactant by itself runs on all this cycle's steps, which depend on the precursor's ligands, so its own deposit, and whether growth counts as self-limited, can differ greatly between cycles on one face.", "rates": "Harmonic transition-state theory, on the adsorbates' own modes less a saddle's lowest, with those under 50 cm⁻¹ raised to that, and ideal gases with their full entropy. There's no tunnelling, and equivalent paths count once. Diffusion and a molecule's landing in its adsorbed state are assumed to have no barrier. An atom joins or leaves a solid, with no barrier, as a bare adatom. On a flat face a lone one usually lies well above the solid, so the last ligand may leave more easily at a real step or island. A metal atom can also do so with one of the face's O, as at a kink, and in a further run with one halogen. Either can give etching, which may or may not be real. Where DFT's layers of a compound film's own elements, or of Al or Zn, gather into islands, atoms also pass straight between those and the solids, which can speed etching as well as growth, though a step's values are a lone adatom's. Other atoms first have to leave theirs.", "simulation": "Our own mean-field rate equations, with 15 sites a nm² and nothing fitted to measurements, ran from the clean face for up to 100 cycles. Residues can go on building up for thousands, so even a growth that isn't marked as still changing may later fall, or stop. By-products never return, one with a metal, Si or B but no C or H leaves no faster than its vapour pressure in that functional allows (where it isn't also a reactant, and the calculated solids and 100 Pa of O2 can make it up; RPBE's is often many powers of ten above the others', and can give false etching), and the face keeps its structure. In a cycle, residues stay on top and block the face, and a solid that their chemical potentials favour is only noted. The precursor was also run by itself, on the steps that all its cycles on this face share, and once more with its metal's carbides, nitrides, oxides and phosphides free to grow and one atomic layer of the film within reach. Any carbon of its own can also become graphite, with no barrier, in a third such run, and in no other. In those three its own O, and its N except on a nitride, are crowded as its other fragments are. No other solid has a surface of its own, so the model can miss the growth of an oxide that ends a real window. The cycles ended sooner only where they repeated exactly, or were very slow to integrate. Any others are marked as still changing if their deposit varied by over 5% plus 0.005 atoms a nm² in the last 30, unless they swing. A swing's mean can depend on the time steps. The metal and each calculated compound of the film's two elements can grow, with no barrier to nucleation or to mixing, though a bare metal atom reaches a compound only through its pure solid, and one atomic layer of the earlier film can react in each cycle, or in the whole of a reactant's run by itself. Many windows rest on that depth. Bare foreign adatoms that are under 1e-20 a site name no solid, unless the face also holds islands of them, or bare carbon chains. A gas whose solids weren't calculated is assumed to have another halide's vapour pressure: RhCl3 takes RhI3's. In rev-vdW-DF2 at 300 °C, 37 pairs of one metal's like chlorides, bromides and iodides, of which at least one was under 100 Pa, differed by a mean 0.8 powers of ten (6% of the free energy of vaporisation), and Mo's and Rh's fluorides by up to 4.", "crowding": "A fragment's binding weakens as in DFT's layers of it, or of one with the same two or more atoms other than H, and steeply beyond the densest, which a small cell can make too sharp for a large ligand. Any other, and NH3, is raised by the layer's spreading pressure times its van der Waals footprint, and if it's volatile by at most its binding. Any attraction in DFT's layers is left out, unless single atoms gather into islands. A gas with a calculated vapour pressure counts as volatile above 1e-4 Pa, a sharp switch that can itself start or stop the growth. Only this cycle's own layers lend their curves, so another cycle on this face may crowd the same fragment differently. A molecule that may lie on top of the layer takes almost no room, so one that evaporates slowly can pile up past a layer. A metal complex's saddle is raised as its reactants are, and any other by the mean of its two sides. There are no hydrogen bonds between unlike species, so NH3 and H2O are hindered too much. In 5678 of our rev-vdW-DF2 calculations of a fragment or a saddle in a layer of another, made after this rule was chosen, the mean rise was 0.52 eV, and 0.80 eV by this rule, whose mean error was 0.50 eV (77% of the rises' mean size). 40% of those layers were of O, CO, Cl or F, and 75% on pure metals. A full layer can jam, since a step's products need their whole size in it, which can give a false lack of growth. Growth can be very sensitive to those sizes: making one residue 7% smaller cut one cycle's a hundredfold, and giving fragments that differ only in H their own sizes, in place of one, moved some onsets by over 200 K, in several functionals alike. The model also assumes that H crowds only H, that bare metal atoms crowd only each other, that a co-reactant's own O, N, halogen, Si, B, Al or Zn species crowd only each other (but for O beside a halide or oxide precursor), and that all the rest crowd each other. In DFT's layers those groups do crowd each other. The assumption stands in for a real layer's defects and for reactions on top of it, so the groups' amounts can add up to more than a real face holds. One further run has a single group."}, "checks_against_measurements": ["This model missed our pass mark against published processes (70% of each outcome right, and temperatures within 50 K, better than guessing their median and 75% in order). So did an earlier version, whose cases guided its changes. It ran at its own doses, on flat faces, and is fitted to no case, but wasn't built blind to any. Growth counted, self-limited or not, at any temperature that the paper tried, unless one foreign solid stayed favoured. The figures are rev-vdW-DF2's. Its new cases are too few for a pass. Of 6 processes that grew the metal, it grew it in 3, but all of those are just old cases with one more dose. In 6 that grew an oxide or a nitride, it grew no metal, but nothing else either. For 7 precursors, its temperatures of decomposition were a mean 219 K from the published ones (42% of the absolute temperature; +162 K with its sign), or 120 K (23%; +40 K) if their carbon can become graphite, against 85 K for guessing their median. Many of the published ones are only upper bounds, and one is disputed. On the old cases, which are no test of the changes, it grew the metal in 19 of the 24 that did (RPBE in 4, and rev-vdW-DF2 in 2 if every adsorbate crowds every other), and wrongly in 3 of the 11 that didn't. It was off by 78 K (16%; +58 K) in 18 lowest reported temperatures of growth, against 47 K for guessing, and by 267 K (50%; +255 K) in 8 of decomposition, or 126 K (24%; +37 K) with graphite, against 86 K. Temperatures outside 50 to 650 °C count as those ends, and without graphite 9 of the 15 precursors didn't decompose below 650 °C. Most of the processes that grew the metal burn the ligands of Ru, Rh or Ir, and none confirms the model's growth from a chloride, or of a silicide or an aluminide.", "Against the tabulated enthalpies of 26 whole reactions of 12 precursors (halides, carbonyls and RuO₄), for each molecule of precursor, the mean absolute error was 1.57 eV (47% of the mean size) in rev-vdW-DF2, 1.59 (47%) in r²SCAN+rVV10, 1.94 (57%) in optB88-vdW and 1.76 (52%) in RPBE. Every one was too far uphill in every method, so the methods' spread doesn't show this error. VASP repeated three of them in all but RPBE, and was a further 0.05 to 0.36 eV uphill (2% to 13% of the error). In rev-vdW-DF2, 93 differences between them of over 0.3 eV (5.1 on average) were 15% off, and 95% had the right sign. So rev-vdW-DF2 missed our pass mark (0.5 eV and 15%). For 3 that burn two precursors' ligands, the mean absolute error was 5.53 eV (8.9% of the mean size) in rev-vdW-DF2, 4.46 (7.1%) in r²SCAN+rVV10, 5.67 (9.1%) in optB88-vdW and 4.88 (7.8%) in RPBE. So rev-vdW-DF2 missed our pass mark (the same).", "Against 15 barriers of small molecules on Ru, Rh, Ir and NiAl, derived from measurements (three are those of functionals that match molecular beams, one of them RPBE), the mean absolute error was 0.41 eV (46% of the mean size) in rev-vdW-DF2, 0.50 (55%) in r²SCAN+rVV10, 0.35 (39%) in optB88-vdW and 0.16 (18%) in RPBE. On average rev-vdW-DF2 put the 7 from the gas 0.56 eV (77%) too low, the 5 splittings on the surface 0.29 eV (31%) too low and the 3 recombinations 0.28 eV (22%) too high. In rev-vdW-DF2, 29 differences between them of over 0.2 eV (0.87 on average) were 58% off, and 86% had the right sign. So rev-vdW-DF2 missed our pass mark (0.2 eV and 25%, with differences under 50% off and 85% right in sign). RPBE met it. Trends between faces are barely tested. No measured case had a halogen, a precursor or a large ligand, or was on Mo or a silicide.", "Against 9 binding energies of H, O and small molecules on Ru, Rh and Ir, derived from measurements, the mean absolute error was 0.33 eV (29% of the mean size) in rev-vdW-DF2, 0.49 (43%) in r²SCAN+rVV10, 0.33 (29%) in optB88-vdW and 0.29 (25%) in RPBE. In rev-vdW-DF2, all of them were too strong. RPBE's error is mostly that of NH₃ and two alkanes, which it binds too weakly or not at all. In rev-vdW-DF2, 7 differences between them of over 0.2 eV (0.61 on average) were 25% off, and 100% had the right sign. So rev-vdW-DF2 missed our pass mark (0.2 eV and 25%, with differences under 50% off and 85% right in sign). Trends between faces are barely tested. No measured case had a halogen, a precursor or a large ligand, or was on Mo or a compound."], "this_network": {"fragments": 69, "steps": {"with a saddle": 92, "with no saddle on their lowest proposed path": 5, "with an estimated top": 8, "dropped, since a fragment of theirs falls apart by itself": 3, "left out for want of a value": 1}, "layers": 13, "left_out": ["Rh(CH3)F5* + H* → RhF5* + CH4*"]}, "how_steps_are_given": "Each functional's list is the reaction energy and the barrier (electronic, in eV), and log10 of the rate constant per second at 200, 300 and 400 °C. All are for the bare face, and count from reactants that lie apart, so crowding changes them. A rate is the constant times each reactant's coverage, and a landing's is for one site at its dose's pressure. The bonds and the prefactor are rev-vdW-DF2's, and the prefactor goes with the electronic barrier at 300 °C. The lists of fastest steps rank only scissions, chosen transfers and desorption, and not additions or most other reverse steps, which may be faster.", "cycle": {"simulation": "rev-vdW-DF2's at 375 °C", "outcome": "self-limited growth; a dose converts or removes nearly all of the main solid within reach, so the amounts may depend on that assumed depth", "its mean cycle's balance for each Rh atom, to two figures, without traces but with side reactions, which an endless supply of gas can make huge": "4.5 RhF6(g) + 5.9 Al(CH3)2Cl(g) → 0.93 RhAl(s) + 0.06 Rh(s) + 2.6 RhF5(g) + 0.3 Al(CH3)3(g) + 0.32 Al(CH3)2F(g) + 2 Al(CH3)Cl2(g) + 0.91 RhF4(g) + 0.3 Al(CH3)ClF(g) + 0.1 AlCl3(g) + 0.54 Al(CH3)F2(g) + 0.3 AlCl2F(g) + 0.1 AlClF2(g) + 0.11 AlF3(g) + 0.64 AlCl(g) + 0.24 AlF(g) + 0.31 C2H4(g) + 2.5 C2H2(g) + 0.75 H2(g) + 1.7 CH4(g) + 7.6 HF(g)", "doubt": "For its gases to leave at 375 °C, the model's crowding has to weaken their binding: RhF5's by at least 4.9 eV and RhF4's by at least 4.0 eV. On a real face they may stay, or react in another way.", "route": "One closed route along that cycle's net flows, for one unit of RhAl. Others run beside it, so its net reaction needn't be the balance. On balance this route takes up no H2.", "net": {"reaction": "RhF6(g) + 2 Al(CH3)2Cl(g) → RhAl(s) + Al(CH3)Cl2(g) + 3/2 C2H2(g) + 6 HF(g)", "electronic energy, and free energy at 200, 300 and 400 °C with each gas at 1 bar, in eV": {"rev-vdW-DF2": [-4.5, -8.06, -8.76, -9.46], "r²SCAN+rVV10": [-4.25, -7.81, -8.51, -9.21], "optB88-vdW": [-4.08, -7.65, -8.34, -9.05], "RPBE": [-4.6, -8.16, -8.86, -9.56]}, "agreement": "The functionals agree on the sign at 300 °C, where they differ by up to 0.52 eV, or 6% of its mean size.", "by_other_methods": {"about": "Enthalpy at 298 K, partly from measurement. The gases and the solid's free atoms are in each method, in Gaussians, with rev-vdW-DF2's vibrations. The atoms condense by their elements' measured enthalpies of sublimation (CRC Handbook, 2000), and a compound forms from its elements in rev-vdW-DF2. It has no spin–orbit coupling, whose lowering of a heavy atom would put deposition further downhill. No rate or simulation uses it. Against the tabulated enthalpies of 12 reductions of gaseous halides and oxides by H₂, the mean absolute error was 0.46 eV (20% of the mean size) in ωB97M-V, 0.55 (23%) in ωB97M(2) and 0.35 (15%) in CCSD(T). So ωB97M-V missed our pass mark (0.5 eV and 15%). On the 26 reactions by which the slabs' methods were checked, the mean absolute error was 0.72 eV (21% of the mean size) in ωB97M-V, 0.85 (25%) in ωB97M(2) and 0.32 (9.4%) in CCSD(T). On the 3 that burn ligands, the mean absolute error was 1.68 eV (2.7% of the mean size) in ωB97M-V, 1.68 (2.7%) in ωB97M(2) and 0.32 (2.1%) in CCSD(T) (on the 1 that gave a value). No scored case had Rh or Ir.", "enthalpy_at_25_°C_eV": {"CCSD(T)": -8.52, "ωB97M-V": -7.99, "ωB97M(2)": -7.32}}}, "doses": [{"dose": "RhF6", "sum": "RhF6(g) → Rh(s) + 6 F*", "steps": [{"step": "RhF6(g) → RhF6*", "rev-vdW-DF2": [-5.4, 0.0, 3.7, 3.7, 3.7], "r²SCAN+rVV10": [-6.0, 0.0, 3.7, 3.7, 3.7], "optB88-vdW": [-5.74, 0.0, 3.7, 3.7, 3.7], "RPBE": [-4.34, 0.0, 3.7, 3.7, 3.7]}, {"step": "RhF6* → RhF5* + F*", "note": "Its lowest proposed path had no saddle. Any further barrier is the height of a pose on that path over the lowest one.", "rev-vdW-DF2": [-3.31, 0.0, 13.0, 13.1, 13.1], "r²SCAN+rVV10": [-3.48, 0.0, 13.0, 13.1, 13.1], "optB88-vdW": [-3.47, 0.0, 13.0, 13.1, 13.1], "RPBE": [-3.27, 0.0, 13.0, 13.1, 13.1], "log10_prefactor": 13.1}, {"step": "RhF5* → RhF4* + F*", "rev-vdW-DF2": [-1.76, 0.02, 12.4, 12.4, 12.5], "r²SCAN+rVV10": [-1.57, 0.08, 11.7, 11.8, 12.0], "optB88-vdW": [-1.79, 0.02, 12.3, 12.4, 12.4], "RPBE": [-1.5, 0.04, 12.2, 12.2, 12.3], "bonds_at_the_saddle": "Rh–F 2.70 Å", "log10_prefactor": 12.6}, {"step": "RhF4* → RhF3* + F*", "note": "In DFT further bonds parted beyond its top.", "rev-vdW-DF2": [9.1, 10.2, 10.9], "r²SCAN+rVV10": [0.67, 0.67, 7.4, 8.7, 9.7], "optB88-vdW": [0.63, 0.63, 7.8, 9.0, 9.9], "RPBE": [0.25, 0.25, 11.9, 12.3, 12.6], "bonds_at_the_saddle": "Rh–F 3.02 Å", "log10_prefactor": 14.6}, {"step": "RhF3* → RhF2* + F*", "rev-vdW-DF2": [-0.9, 7.5, 8.4, 9.1], "r²SCAN+rVV10": [-0.85, 0.3, 9.7, 10.2, 10.6], "optB88-vdW": [-0.99, 8.2, 9.0, 9.5], "RPBE": [-0.88, 0.59, 6.6, 7.7, 8.5], "bonds_at_the_saddle": "Rh–F 2.15 Å", "log10_prefactor": 12.9}, {"step": "RhF2* → RhF* + F*", "note": "In DFT further bonds parted beyond its top.", "rev-vdW-DF2": [0.16, 0.46, 8.6, 9.5, 10.1], "r²SCAN+rVV10": [0.25, 0.61, 7.0, 8.2, 8.9], "optB88-vdW": [0.19, 0.39, 9.4, 10.1, 10.6], "RPBE": [-0.01, 0.42, 9.1, 9.9, 10.4], "bonds_at_the_saddle": "Rh–F 2.41 Å", "log10_prefactor": 13.5}, {"step": "RhF* → Rh* + F*", "rev-vdW-DF2": [-0.54, 0.41, 8.3, 9.0, 9.6], "r²SCAN+rVV10": [-0.56, 0.35, 8.9, 9.5, 10.0], "optB88-vdW": [-0.63, 0.38, 8.6, 9.3, 9.8], "RPBE": [-0.52, 0.5, 7.3, 8.2, 8.9], "bonds_at_the_saddle": "Rh–F 2.50 Å", "log10_prefactor": 12.6}, {"step": "Rh* → Rh(s)", "reaction_energy_eV": {"rev-vdW-DF2": -1.04, "r²SCAN+rVV10": -1.07, "optB88-vdW": -0.93, "RPBE": -0.76}}]}, {"dose": "Al(CH3)2Cl", "sum": "Rh(s) + 2 Al(CH3)2Cl(g) → RhAl(s) + Al(CH3)Cl2(g) + 3/2 C2H2(g) + 3 H2(g)", "steps": [{"step": "Al(CH3)2Cl(g) → Al(CH3)2Cl*", "times": "2", "rev-vdW-DF2": [-1.62, 0.0, 4.7, 4.9, 4.8], "r²SCAN+rVV10": [-1.86, 0.0, 4.0, 4.8, 4.8], "optB88-vdW": [-1.57, 0.0, 4.5, 4.9, 4.8], "RPBE": [-0.56, 0.0, 4.9, 4.1, 3.6]}, {"step": "Al(CH3)2Cl* → Al(CH3)Cl* + CH3*", "times": "2", "rev-vdW-DF2": [-0.15, 0.0, 12.8, 12.8, 12.7], "r²SCAN+rVV10": [-0.18, 0.02, 12.6, 12.6, 12.6], "optB88-vdW": [-0.11, 0.01, 12.7, 12.7, 12.7], "RPBE": [-0.16, 0.02, 12.6, 12.6, 12.6], "bonds_at_the_saddle": "Al–C 2.68 Å", "log10_prefactor": 12.8}, {"step": "Al(CH3)Cl* → AlCl* + CH3*", "rev-vdW-DF2": [0.04, 0.42, 7.3, 8.1, 8.6], "r²SCAN+rVV10": [-0.09, 0.35, 8.0, 8.7, 9.1], "optB88-vdW": [0.15, 0.5, 6.5, 7.4, 8.0], "RPBE": [0.16, 0.5, 6.4, 7.4, 8.0], "bonds_at_the_saddle": "Al–C 2.56 Å", "log10_prefactor": 11.7}, {"step": "AlCl* → Al* + Cl*", "rev-vdW-DF2": [0.78, 0.94, 2.5, 4.2, 5.4], "r²SCAN+rVV10": [0.82, 1.05, 1.3, 3.3, 4.6], "optB88-vdW": [0.82, 0.96, 2.2, 4.0, 5.3], "RPBE": [1.17, 1.28, -1.1, 1.3, 2.9], "bonds_at_the_saddle": "Al–Cl 2.81 Å", "log10_prefactor": 12.5}, {"step": "Al(CH3)Cl* + Cl* → Al(CH3)Cl2*", "note": "Its lowest proposed path had no saddle. Any further barrier is the height of a pose on that path over the lowest one.", "rev-vdW-DF2": [0.07, 0.09, 12.2, 12.4, 12.6], "r²SCAN+rVV10": [0.06, 0.06, 12.3, 12.5, 12.7], "optB88-vdW": [0.06, 0.09, 12.4, 12.6, 12.7], "RPBE": [0.1, 0.14, 11.9, 12.2, 12.4], "log10_prefactor": 13.2}, {"step": "Al(CH3)Cl2* → Al(CH3)Cl2(g)", "rev-vdW-DF2": [1.82, 1.82, -1.9, 1.3, 3.5], "r²SCAN+rVV10": [2.07, 2.07, -4.5, -0.9, 1.7], "optB88-vdW": [1.8, 1.8, -1.6, 1.5, 3.7], "RPBE": [0.76, 0.76, 9.4, 10.7, 11.5], "log10_prefactor": 17.3}, {"step": "CH3* → CH2* + H*", "times": "3", "rev-vdW-DF2": [0.26, 0.64, 7.1, 8.1, 8.9], "r²SCAN+rVV10": [0.29, 0.7, 6.5, 7.6, 8.4], "optB88-vdW": [0.32, 0.71, 6.4, 7.5, 8.4], "RPBE": [0.34, 0.7, 6.5, 7.7, 8.5], "bonds_at_the_saddle": "C–H 1.73 Å", "log10_prefactor": 13.8}, {"step": "CH2* → CH* + H*", "times": "3", "rev-vdW-DF2": [-0.01, 0.64, 7.3, 8.3, 9.0], "r²SCAN+rVV10": [-0.1, 0.7, 6.7, 7.8, 8.6], "optB88-vdW": [-0.03, 0.65, 7.2, 8.2, 9.0], "RPBE": [0.1, 0.74, 6.2, 7.5, 8.3], "bonds_at_the_saddle": "C–H 1.68 Å", "log10_prefactor": 13.9}, {"step": "Rh(s) + Al* → RhAl(s)", "reaction_energy_eV": {"rev-vdW-DF2": -1.54, "r²SCAN+rVV10": -1.76, "optB88-vdW": -1.51, "RPBE": -1.76}}, {"step": "2 CH* → C2H2*", "times": "3/2", "rev-vdW-DF2": [-1.41, 0.62, 6.2, 7.4, 8.2], "r²SCAN+rVV10": [-1.43, 0.71, 5.2, 6.5, 7.5], "optB88-vdW": [-1.29, 0.72, 5.1, 6.4, 7.4], "RPBE": [-1.54, 0.56, 6.8, 7.9, 8.6], "bonds_at_the_saddle": "C–C 2.29 Å", "log10_prefactor": 12.8}, {"step": "C2H2* → C2H2(g)", "times": "3/2", "rev-vdW-DF2": [2.38, 2.38, -7.7, -3.4, -0.4], "r²SCAN+rVV10": [2.67, 2.67, -10.8, -6.0, -2.6], "optB88-vdW": [2.25, 2.25, -6.3, -2.3, 0.6], "RPBE": [1.7, 1.7, -0.5, 2.5, 4.7], "log10_prefactor": 17.5}, {"step": "2 H* → H2*", "times": "3", "rev-vdW-DF2": [0.47, 0.48, 7.8, 8.9, 9.7], "r²SCAN+rVV10": [0.49, 0.49, 7.6, 8.8, 9.6], "optB88-vdW": [0.48, 8.0, 9.1, 9.9], "RPBE": [0.43, 8.3, 9.3, 10.0], "bonds_at_the_saddle": "H–H 1.18 Å", "log10_prefactor": 13.2}, {"step": "H2* → H2(g)", "times": "3", "rev-vdW-DF2": [0.52, 0.52, 9.4, 10.3, 10.9], "r²SCAN+rVV10": [0.71, 0.71, 7.3, 8.5, 9.4], "optB88-vdW": [0.41, 0.41, 10.5, 11.2, 11.6], "RPBE": [0.3, 0.3, 11.7, 12.1, 12.5], "log10_prefactor": 14.8}]}, {"dose": "H2", "sum": "3 H2(g) + 6 F* → 6 HF(g)", "steps": [{"step": "H2(g) → H2*", "times": "3", "rev-vdW-DF2": [-0.52, 0.0, 5.8, 5.7, 5.7], "r²SCAN+rVV10": [-0.71, 0.0, 5.8, 5.7, 5.7], "optB88-vdW": [-0.41, 0.0, 5.8, 5.7, 5.7], "RPBE": [-0.3, 0.0, 5.8, 5.7, 5.7]}, {"step": "H2* → 2 H*", "times": "3", "rev-vdW-DF2": [-0.47, 0.01, 13.0, 13.1, 13.1], "r²SCAN+rVV10": [-0.49, 0.0, 13.0, 13.1, 13.1], "optB88-vdW": [0.03, 13.0, 13.1, 13.1], "RPBE": [-0.43, 0.02, 13.0, 13.1, 13.1], "bonds_at_the_saddle": "H–H 1.18 Å", "log10_prefactor": 13.2}, {"step": "F* + H* → HF*", "times": "6", "rev-vdW-DF2": [1.09, 1.17, 0.3, 2.4, 4.0], "r²SCAN+rVV10": [1.22, 1.32, -1.3, 1.2, 2.9], "optB88-vdW": [1.14, 1.23, -0.4, 1.9, 3.5], "RPBE": [0.88, 1.17, 0.3, 2.4, 4.0], "bonds_at_the_saddle": "F–H 1.12 Å", "log10_prefactor": 12.8}, {"step": "HF* → HF(g)", "times": "6", "rev-vdW-DF2": [0.24, 0.24, 11.4, 11.7, 11.9], "r²SCAN+rVV10": [0.26, 0.26, 11.1, 11.5, 11.7], "optB88-vdW": [0.26, 0.26, 11.2, 11.5, 11.8], "RPBE": [0.1, 0.1, 12.9, 12.9, 13.0], "log10_prefactor": 13.8}]}]}, "competing_reactions": {"fastest_steps_of_each_reactant_and_ligand": {"RhF6*": [{"step": "RhF6* + Al(CH3)2* → RhF5* + Al(CH3)2F*", "note": "Its top isn't a converged saddle, but is held where a learned potential's was.", "rev-vdW-DF2": [-4.16, 0.0, 13.0, 13.1, 13.1], "r²SCAN+rVV10": [-4.37, 0.0, 13.0, 13.1, 13.1], "optB88-vdW": [-4.32, 0.0, 13.0, 13.1, 13.1], "RPBE": [-3.98, 0.0, 13.0, 13.1, 13.1], "log10_prefactor": 13.1}, {"step": "RhF6* + Al(CH3)2Cl* → Al(CH3)2ClF* + RhF5*", "note": "Its lowest proposed path had no saddle. Any further barrier is the height of a pose on that path over the lowest one. In DFT further bonds parted beyond its top.", "rev-vdW-DF2": [-3.69, 0.0, 13.0, 13.1, 13.1], "r²SCAN+rVV10": [-3.92, 0.0, 13.0, 13.1, 13.1], "optB88-vdW": [-3.96, 0.0, 13.0, 13.1, 13.1], "RPBE": [-3.7, 0.0, 13.0, 13.1, 13.1], "log10_prefactor": 13.1}, {"step": "RhF6* → RhF5* + F*", "values": "as above"}, {"step": "RhF6* → RhF6(g)", "rev-vdW-DF2": [5.4, 5.4, -41.4, -31.5, -24.6], "r²SCAN+rVV10": [6.0, 6.0, -47.8, -36.8, -29.1], "optB88-vdW": [5.74, 5.74, -45.1, -34.6, -27.2], "RPBE": [4.34, 4.34, -30.2, -22.3, -16.7], "log10_prefactor": 15.9}], "Al(CH3)2Cl*": [{"step": "RhF6* + Al(CH3)2Cl* → Al(CH3)2ClF* + RhF5*", "values": "as above"}, {"step": "Al(CH3)2Cl* → Al(CH3)Cl* + CH3*", "values": "as above"}, {"step": "Al(CH3)2Cl* → Al(CH3)2* + Cl*", "rev-vdW-DF2": [0.08, 0.09, 12.0, 12.2, 12.3], "r²SCAN+rVV10": [-0.01, 0.03, 12.7, 12.7, 12.8], "optB88-vdW": [0.14, 0.14, 11.7, 11.9, 12.1], "RPBE": [0.13, 0.14, 11.5, 11.7, 11.9], "bonds_at_the_saddle": "Al–Cl 2.86 Å", "log10_prefactor": 13.0}, {"step": "Al(CH3)2Cl* → Al(CH3)2Cl(g)", "rev-vdW-DF2": [1.62, 1.62, 1.6, 4.5, 6.4], "r²SCAN+rVV10": [1.86, 1.86, -0.9, 2.4, 4.7], "optB88-vdW": [1.57, 1.57, 2.2, 5.0, 6.8], "RPBE": [0.56, 0.56, 13.0, 13.1, 13.1], "log10_prefactor": 18.7}], "H2*": [{"step": "H2* → 2 H*", "values": "as above"}, {"step": "H2* → H2(g)", "values": "as above"}, {"step": "H2* + F* → HF* + H*", "rev-vdW-DF2": [0.61, 0.66, 5.5, 6.8, 7.7], "r²SCAN+rVV10": [0.73, 0.76, 4.5, 6.0, 7.0], "optB88-vdW": [0.69, 0.74, 4.7, 6.1, 7.1], "RPBE": [0.46, 0.64, 5.9, 7.1, 7.9], "bonds_at_the_saddle": "H–H 1.94 Å, H–F 0.98 Å", "log10_prefactor": 12.7}], "CH3*": [{"step": "CH3* → CH2* + H*", "values": "as above"}, {"step": "CH3* → CH3(g)", "rev-vdW-DF2": [1.93, 1.93, -3.2, 0.2, 2.5], "r²SCAN+rVV10": [1.9, 1.9, -2.9, 0.4, 2.7], "optB88-vdW": [1.83, 1.83, -2.2, 1.0, 3.3], "RPBE": [1.36, 1.36, 2.9, 5.2, 6.8], "log10_prefactor": 17.1}]}, "the_precursor_alone": {"about": "One dose and purge of the precursor on the clean face at 400 °C, in rev-vdW-DF2's simulation.", "gases_given_off_less_taken_up_per_nm2": {"RhF6(g)": -17, "RhF5(g)": 12, "RhF4(g)": 3.1, "AlF(g)": 0.78, "AlF3(g)": 0.56}, "left_on_each_nm2": {"F*": 15, "AlF3*": 4.8, "Rh*": 0.52}, "doubt": "For its gases to leave at 400 °C, the model's crowding has to weaken their binding: RhF5's by at least 4.8 eV and RhF4's by at least 3.9 eV. On a real face they may stay, or react in another way.", "one_of_its_routes": "RhF6(g) → RhF5(g) + F*", "steps": [{"step": "RhF6(g) → RhF6*", "values": "as above"}, {"step": "RhF6* → RhF5* + F*", "values": "as above"}, {"step": "RhF5* → RhF5(g)", "rev-vdW-DF2": [7.18, 7.18, -59.2, -46.0, -36.8], "r²SCAN+rVV10": [7.86, 7.86, -66.5, -52.0, -41.9], "optB88-vdW": [7.57, 7.57, -63.4, -49.5, -39.7], "RPBE": [6.04, 6.04, -47.0, -36.0, -28.2], "log10_prefactor": 17.1}]}, "by_thermodynamics": {"about": "Each reactant's most favourable overall reaction by itself or with the film, whatever its rate, among the calculated solids and this network's gases, by rev-vdW-DF2's free energy at 300 °C.", "RhF6": {"reaction": "2 RhAl(s) + RhF6(g) → 2 AlF3(s) + 3 Rh(s)", "electronic energy, and free energy at 200, 300 and 400 °C with each gas at 1 bar, in eV": {"rev-vdW-DF2": [-16.15, -14.95, -14.73, -14.5], "r²SCAN+rVV10": [-17.1, -15.91, -15.68, -15.45], "optB88-vdW": [-16.87, -15.68, -15.45, -15.22], "RPBE": [-13.9, -12.7, -12.48, -12.25]}, "agreement": "The functionals agree on the sign at 300 °C, where they differ by up to 3.20 eV, or 22% of its mean size."}, "Al(CH3)2Cl": {"reaction": "Al(CH3)2Cl(g) → 1/6 Al4C3(s) + 1/3 AlCl3(s) + 3/2 CH4(g)", "electronic energy, and free energy at 200, 300 and 400 °C with each gas at 1 bar, in eV": {"rev-vdW-DF2": [-1.28, -1.12, -1.09, -1.06], "r²SCAN+rVV10": [-1.42, -1.27, -1.24, -1.2], "optB88-vdW": [-1.3, -1.15, -1.12, -1.08], "RPBE": [-0.7, -0.54, -0.48]}}, "H2": "none"}, "decomposition_in_the_gas": {"method": "Single points in Gaussian bases in our DFT code, on PBE0-D3(BJ) structures, for the single steps that a search with the learned potential OrbMol-v2 found likeliest. Saddles have transition-state theory's rates, and bonds that break without one a ceiling, from rejoining at every collision. The rates are for 10 Pa of the vapour in 100 Pa of N2, and are forward ones alone, so less is lost where the products rejoin. Surfaces, chains and routes of several steps aren't counted, and can be far faster. Against 5 measured rates of silanes' and aluminium alkyls' eliminations at high pressure, the rates were off by a mean factor of 18.1 in ωB97M-V, 19.8 in PBE0-D3(BJ) and 86.0 in r²SCAN-D4. As free-energy barriers, in ωB97M-V, 8 differences between them of over 0.2 eV (0.68 on average) were 29% off, and 100% had the right sign. So ωB97M-V missed our pass mark (tenfold, with differences under 50% off and 85% right in sign). No transition metal's rate was checked, nor the slowing at low pressure. These rates aren't in the simulation.", "RhF6": {"fastest_at_400_°C": "RhF6 → RhF5 + F", "doubts": ["The total lacks RhF6 → RhF4 + F2, which has no rate but may be faster."], "log10 of a ceiling on the calculated channels' forward rate per second at 200, 300 and 400 °C": {"ωB97M-V": [-1.2, 1.2, 2.8], "PBE0-D3(BJ)": [-3.8, -0.8, 1.2], "r²SCAN-D4": [-11.2, -6.3, -3.1], "ωB97M(2)": [-4.0, -0.9, 1.1], "CCSD(T)": [-1.9, 0.7, 2.3]}}, "Al(CH3)2Cl": {"fastest_at_400_°C": "Al(CH3)2Cl → Al(CH3)Cl + CH3", "doubts": ["Some of these results are doubtful; see the notes after them."], "log10 of a ceiling on the calculated channels' forward rate per second at 200, 300 and 400 °C": {"ωB97M-V": [-21.8, -14.8, -9.9], "PBE0-D3(BJ)": [-19.4, -12.7, -8.2], "r²SCAN-D4": [-18.0, -11.5, -7.2], "ωB97M(2)": [-21.3, -14.4, -9.6], "CCSD(T)": [-20.6, -13.8, -9.1]}, "notes_on_the_results": {"doubts": ["The splitting of Al2(CH3)4Cl2 isn't counted as decomposition. In ωB97M-V, 0.942% of the formula units in 10 Pa are single Al(CH3)2Cl at 100 °C, and 100% at 400 °C. The total lacks their reactions with each other, and the oligomers' own channels."]}}, "H2": {"fastest_at_400_°C": "H2 → 2 H", "log10 of a ceiling on the calculated channels' forward rate per second at 200, 300 and 400 °C": {"ωB97M-V": [-39.8, -31.6, -25.8], "PBE0-D3(BJ)": [-38.0, -30.1, -24.5], "r²SCAN-D4": [-39.4, -31.3, -25.6], "ωB97M(2)": [-39.8, -31.6, -25.8], "CCSD(T)": [-40.2, -31.9, -26.1]}}}}, "simulated_growth": {"about": "Simulated every 25 °C. Growth is the metal's atoms a nm² in the last cycle, and counts from 0.15. It's unlimited, as in chemical vapour deposition, if it's over 30 or if a dose of the precursor by itself still deposits over a quarter as much after 200 to 1,900 s of it, on the shared steps, which lack any traps or routes that this cycle's add. That deposit may then still be changing, by tenfold or more. What one reactant deposits otherwise is named at about that share, and etching is a net loss of the metal. Such rates assume an endless supply of gas. Self-limited growth needn't be saturated, since the cycle may clear the residues that stop a reactant by itself. A window is where growth is self-limited, the metal's share of the deposit is within 9 at.% of the film's, the precursor doesn't go on depositing with its residues, and no foreign solid is named. One is named only if it's favoured at the end of every dose (in unlimited growth, of the precursor's), among the elements and the incomplete set of compounds, nearly all binary, that were calculated. The face also has to hold over one atom a nm² of each of its foreign elements, even if only in whole ligands, so a solid may be favoured within a window too. Of several, the one that gains most for each of its atoms is named, though another may be more stable. Where the cycles swing, and no solid passes that test in all of them, one that passes it in over half of them is named. All four functionals put every checked deposition from a halide, a carbonyl or RuO4 too far uphill, by about half of its enthalpy's mean size, so a lack of growth, or etching, may be false even where they agree.", "doubt": "AlCl2F or AlF or AlF3 or RhF4 or RhF5 leaves as fast as its vapour pressure in the model allows at 75 to 125, 300 and 375 to 500 °C in rev-vdW-DF2; 150 to 200 and 450 to 650 °C in r²SCAN+rVV10; 125 to 175 and 425 to 550 °C in optB88-vdW; 150 to 200 °C in RPBE. That rate is an upper bound, and the pressure can be several powers of ten off, so any etching, onset or end of growth there is unsure. At 175 to 375 °C in rev-vdW-DF2; 200 to 400 °C in r²SCAN+rVV10; 75 to 100 and 250 to 400 °C in optB88-vdW the cycles don't settle, but swing, and their mean is given. Such swings need the model's uniform layer, and may not be real. In rev-vdW-DF2 at 200 to 375 °C a dose converts or removes nearly all of the main solid in the one layer within reach, so with a deeper reach it might go on. Near or below the simulated amounts of F*, DFT's layers rebuild the face or react, so their saturation is unsure, and a real face may go on reacting. Whether rev-vdW-DF2 has a window rests on which adsorbates are assumed to crowd each other.", "rev-vdW-DF2": {"outcomes": {"50 °C": "self-limited growth, off the film's composition, with solid AlF3 favoured", "100 °C": "self-limited growth, off the film's composition, with solid AlF3 favoured", "125 to 150 °C": "no growth of RhAl, with solid AlF3 favoured", "175 °C": "self-limited growth, with solid AlF3 favoured", "200 to 300 °C": "self-limited growth, off the film's composition, with solid AlF3 favoured; a dose converts or removes nearly all of the main solid within reach, so the amounts may depend on that assumed depth", "350 to 375 °C": "self-limited growth; a dose converts or removes nearly all of the main solid within reach, so the amounts may depend on that assumed depth", "400 to 425 °C": "self-limited growth", "450 to 600 °C": "self-limited growth, off the film's composition; a dose converts or removes nearly all of the main solid within reach, so the amounts may depend on that assumed depth", "625 to 650 °C": "self-limited growth; a dose converts or removes nearly all of the main solid within reach, so the amounts may depend on that assumed depth"}, "°C": [100, 150, 200, 250, 300, 350, 400], "Rh in a cycle": [0.36, 0.016, 0.72, 1.7, 2.6, 2.8, 5.1], "Al in a cycle": [0, 0, 0.37, 0.58, 1.3, 2.5, 5.5], "Rh from the precursor alone": [0, 0, 0, 0, 0, 0, 0], "where_the_layer_swings_from_cycle_to_cycle_so_that_the_last_ones'_mean_is_given": "175 to 375 °C"}, "r²SCAN+rVV10": {"outcomes": {"50 to 75 °C": "self-limited growth, off the film's composition, with solid AlF3 favoured", "100 to 125 °C": "self-limited growth, off the film's composition", "150 to 175 °C": "self-limited growth, off the film's composition, with solid AlF3 favoured", "200 to 325 °C": "self-limited growth, off the film's composition, with solid AlF3 favoured; a dose converts or removes nearly all of the main solid within reach, so the amounts may depend on that assumed depth", "400 to 475 °C": "self-limited growth; a dose converts or removes nearly all of the main solid within reach, so the amounts may depend on that assumed depth", "500 °C": "self-limited growth", "525 to 650 °C": "self-limited growth, off the film's composition; a dose converts or removes nearly all of the main solid within reach, so the amounts may depend on that assumed depth"}, "°C": [100, 150, 200, 250, 300, 350, 400], "Rh in a cycle": [4.5, 1.7, 0.81, 2.1, 2.9, 4.2, 3.3], "Al in a cycle": [0.12, 0, 0.4, 0.98, 0.77, 4.2, 2.8], "Rh from the precursor alone": [0, 0, 0, 0, 0, 0, 0], "where_the_layer_swings_from_cycle_to_cycle_so_that_the_last_ones'_mean_is_given": "200 to 475 °C"}, "optB88-vdW": {"outcomes": {"50 °C": "no growth of RhAl, with solid AlF3 favoured", "125 to 150 °C": "self-limited growth, off the film's composition, with solid AlF3 favoured", "175 to 200 °C": "no growth of RhAl, with solid AlF3 favoured", "225 °C": "self-limited growth, off the film's composition, with solid AlF3 favoured", "250 to 325 °C": "self-limited growth, off the film's composition, with solid AlF3 favoured; a dose converts or removes nearly all of the main solid within reach, so the amounts may depend on that assumed depth", "350 °C": "self-limited growth, with solid AlF3 favoured; a dose converts or removes nearly all of the main solid within reach, so the amounts may depend on that assumed depth", "375 to 425 °C": "self-limited growth; a dose converts or removes nearly all of the main solid within reach, so the amounts may depend on that assumed depth", "450 to 475 °C": "self-limited growth", "500 to 650 °C": "self-limited growth; a dose converts or removes nearly all of the main solid within reach, so the amounts may depend on that assumed depth"}, "°C": [100, 150, 200, 250, 300, 350, 400], "Rh in a cycle": [3.6, 0.44, 0.036, 1.0, 2.0, 2.5, 2.9], "Al in a cycle": [3.4, 0, -0.062, 0.32, 0.82, 2.0, 2.7], "Rh from the precursor alone": [0, 0, 0, 0, 0, 0, 0], "where_the_film_loses_almost_only_Al,_which_can't_last": "175 °C", "where_the_layer_swings_from_cycle_to_cycle_so_that_the_last_ones'_mean_is_given": "75 to 100 and 250 to 425 °C", "at_50_°C_where_the_cycles_give_no_growth": {"left_on_each_nm2": {"AlF3*": 4.8, "RhF4*": 3.1, "F*": 1.0, "H*": 0.11}, "most_limiting_step": "RhF3* → RhF2* + F*, in the dose and purge of H2. Its barrier on the bare face is 0.45 eV. Made ten times faster both ways, it raises the growth a few cycles later from 0.081 to 0.23, the most of 8 tried that pile up no residue. Over the last 20 of 200 more cycles the mean growth is 0.21 with that haste, and 0.081 without."}}, "RPBE": {"outcomes": {"50 to 175 °C": "self-limited growth, off the film's composition", "400 to 650 °C": "self-limited growth; a dose converts or removes nearly all of the main solid within reach, so the amounts may depend on that assumed depth"}, "°C": [100, 150, 200, 250, 300, 350, 400], "Rh in a cycle": [1.6, 2.6, 3.0, 4.5, 5.0, 5.0, 4.6], "Al in a cycle": [0, 0.033, 3.0, 4.6, 5.2, 5.2, 4.8], "Rh from the precursor alone": [0, 0, 0, 0, 0, 0, 0]}, "rev-vdW-DF2, if every adsorbate crowds every other": {"50 to 250 °C": "no growth of RhAl, with solid AlF3 favoured", "275 to 650 °C": "self-limited growth, off the film's composition"}}, "one_simulated_cycle": {"about": "The mean of the last 40 of the 100 cycles, which swing, of rev-vdW-DF2's simulation at 375 °C, on each nm². Only the largest amounts are given.", "doses": [{"dose": "RhF6", "gases_given_off_less_taken_up": {"RhF6(g)": -14, "RhF5(g)": 7.8, "RhF4(g)": 2.8, "AlF(g)": 0.72, "AlCl2F(g)": 0.67, "AlF3(g)": 0.091, "AlClF2(g)": 0.011}, "left_after_its_purge": {"F*": 16, "AlF3*": 4.9, "Rh*": 0.41}, "change_in_solids": {"Rh(s)": 5.5, "RhAl(s)": -2.6}}, {"dose": "Al(CH3)2Cl", "gases_given_off_less_taken_up": {"Al(CH3)2Cl(g)": -18, "H2(g)": 16, "C2H2(g)": 7.8, "Al(CH3)Cl2(g)": 6.0, "CH4(g)": 5.2, "AlCl(g)": 1.9, "Al(CH3)F2(g)": 1.7}, "left_after_its_purge": {"F*": 12, "AlF3*": 3.9, "Al*": 1.6, "AlCl*": 1.4, "C2*": 0.8, "Rh*": 0.33}, "change_in_solids": {"RhAl(s)": 2.4, "Rh(s)": -2.4, "Rh2Al5(s)": 0.023}}, {"dose": "H2", "gases_given_off_less_taken_up": {"HF(g)": 23, "H2(g)": -13, "C2H4(g)": 0.8, "AlF3(g)": 0.079, "AlHF2(g)": 0.024, "AlCl(g)": 0.014}, "left_after_its_purge": {"Al*": 1.6, "AlCl*": 1.4, "AlF*": 0.67, "Rh*": 0.22}, "change_in_solids": {"RhAl(s)": 3.1, "Rh(s)": -3.0}}]}, "simulated_window_up_to_400_°C": {"rev-vdW-DF2": "75 and 350 to 400 °C", "r²SCAN+rVV10": "350 to 400 °C", "optB88-vdW": "75 to 100 and 375 to 400 °C", "RPBE": "200 to 400 °C", "agreement": "All have one, and share 375 to 400 °C.", "rev-vdW-DF2, if every adsorbate crowds every other": "none", "rev-vdW-DF2, if the steps whose tops weren't found have no barrier": "75 and 350 to 400 °C", "rev-vdW-DF2, if a metal atom can join or leave the film with one halogen, as at a kink": "75 and 350 to 400 °C", "caveat": "Within rev-vdW-DF2's window, a long dose of the precursor by itself favours solid RhF3. It might go on decomposing on that solid, which the model can't show, so a real window may end far lower.", "solids_within_a_cycle": "At 375 °C, in most or all of the last cycles, rev-vdW-DF2 favours solid RhF3 after RhF6, by 0.55 eV an atom; and AlF3 after Al(CH3)2Cl, by 1.00 eV an atom. The model keeps such atoms on top, for another dose to remove, so a real film may be less pure, or that solid.", "self-limited growth, without the window's other conditions": {"rev-vdW-DF2": "50 to 100 and 175 to 400 °C", "r²SCAN+rVV10": "50 to 400 °C", "optB88-vdW": "75 to 150 and 225 to 400 °C", "RPBE": "50 to 400 °C"}}}